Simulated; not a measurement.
{"formula": "Sr6Nb2O11", "space_group": "P1", "property": "band gap", "method": {"name": "HSE06, without phonons or spin–orbit coupling, but for the values that name the coupling", "program": "dft"}, "notes": ["Coordinates of k are in the reciprocal axes of the conventional cell."], "caution": "The crystal's structure or ground state is in some doubt; see the notes after the results.", "structure": {"cell": {"a": 5.973, "b": 5.945, "c": 19.327, "alpha": 97.98, "beta": 91.18, "gamma": 119.96}, "sites": [["Sr", "1a", 0, 0, 0], ["Sr", "1a", 0.0402, 0.9169, 0.8109], ["Sr", "1a", 0.0901, 0.1156, 0.1833], ["Sr", "1a", 0.2728, 0.4516, 0.599], ["Sr", "1a", 0.3151, 0.6245, 0.9699], ["Sr", "1a", 0.3553, 0.5862, 0.7816], ["Sr", "1a", 0.4587, 0.8468, 0.311], ["Sr", "1a", 0.6009, 1.0775, 0.4998], ["Sr", "1a", 0.6357, 0.1645, 0.6831], ["Sr", "1a", 0.7227, 0.3863, 0.0987], ["Sr", "1a", 0.8093, 0.5013, 0.2816], ["Sr", "1a", 0.9071, 0.7331, 0.4705], ["Nb", "1a", 0.2636, 0.2915, 0.3907], ["Nb", "1a", 0.4068, 0.7485, 0.1404], ["Nb", "1a", 0.6747, 0.3492, 0.8907], ["Nb", "1a", 0.9593, 0.8155, 0.6406], ["O", "1a", 0.0843, 0.2491, 0.4709], ["O", "1a", 0.1079, 0.9038, 0.3648], ["O", "1a", 0.123, 0.3369, 0.3099], ["O", "1a", 0.2085, 0.1609, 0.7025], ["O", "1a", 0.2441, 0.8657, 0.5776], ["O", "1a", 0.0618, 0.6179, 0.698], ["O", "1a", 0.1587, 0.3927, 0.0873], ["O", "1a", 0.1308, 0.7206, 0.2017], ["O", "1a", 0.2947, 0.9233, 0.0756], ["O", "1a", 0.3184, 0.2197, 0.9191], ["O", "1a", 0.4964, 0.6784, 0.4183], ["O", "1a", 0.5422, 1.0891, 0.81], ["O", "1a", 0.5953, 0.2913, 0.3895], ["O", "1a", 0.6749, 0.772, 0.0761], ["O", "1a", 0.5281, 0.5804, 0.2044], ["O", "1a", 0.6754, 0.6815, 0.8899], ["O", "1a", 0.6558, 0.0994, 0.1977], ["O", "1a", 0.7071, 0.4818, 0.5757], ["O", "1a", 0.8453, 1.0058, 0.586], ["O", "1a", 0.685, 0.7641, 0.7037], ["O", "1a", 0.8034, 0.2884, 0.9711], ["O", "1a", 1.033, 0.5518, 0.863]], "relaxed_in": "r²SCAN", "starting_structure": "a calculated one from the Materials Project"}, "values": {"band_gap_eV": 5.05, "gap_type": "indirect", "valence_top_at": "zone-boundary point k = (0.5, 0, −0.5)", "conduction_bottom_at": "Γ", "least_direct_gap_eV": 5.12, "least_direct_gap_at": "Γ", "band_gap_with_spin_orbit_eV": 5.05}, "ground_state": {"method": "r²SCAN", "program": "dft", "energy_above_hull_meV_per_atom": 0, "band_gap_eV": 4.04, "magnetic_order": "none"}, "notes_on_the_results": {"notes": ["Spin–orbit coupling doesn't change the gap in r²SCAN on this structure, and so is taken not to change HSE06's.", "The remaining notes are on the crystal's structure and ground state.", "The crystal's relaxation moved far from the starting structure."], "on_the_method": {"known_error": "In our tests on 35 oxides of early transition metals to which it gave over 4 eV, HSE06's gap was always wider than the measured one, mostly an edge of absorption, by 1.0 eV on average."}}, "run_times": {"this_property": ["HSE06 single point with band energies (38 atoms, 16 k-points, bands at 5 k-points): 74 s on 32 vCPUs (AMD EPYC).", "r²SCAN+SOC single point with band energies (38 atoms, 16 k-points, with a search for the band edges over many further k-points): 4.6 min on 16 vCPUs (AMD EPYC).", "Together these used 1.9 vCPU-hours.", "Of these, the runs added for a study of the band edges with spin–orbit coupling (methods run: r²SCAN+SOC) used 73 vCPU-minutes.", "A calculation may also rest on runs that weren't added for it."]}}